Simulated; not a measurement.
{"formula": "Rh3AuZn4", "space_group": "Pmmm", "property": "electric field gradients and quadrupole couplings", "method": {"name": "r²SCAN", "program": "dft", "known_error": "These runs use's own PAW data, which differ from the ground state's."}, "notes": ["The gradients are for atoms at rest. Vzz is the tensor's principal value of largest size. A coupling is the size of eQVzz/h, for the isotope's tabulated quadrupole moment Q (Stone, IAEA, INDC(NDS)-0833, 2021). A site's number counts its element's sites in the structure's order.", "Spin–orbit coupling is left out, which can move the gradients at and beside Au. In our tests it moved some heavy elements' by next to nothing, and Bi's in Bi₂Se₃ by over half."], "structure": {"cell": {"a": 3.117, "b": 4.202, "c": 8.41}, "sites": [["Rh", "1a", 0, 0, 0], ["Rh", "2r", 0, 0.5, 0.2542], ["Au", "1c", 0, 0, 0.5], ["Zn", "1f", 0.5, 0.5, 0], ["Zn", "1h", 0.5, 0.5, 0.5], ["Zn", "2s", 0.5, 0, 0.2382]], "relaxed_in": "r²SCAN", "starting_structure": "a calculated one from the Alexandria database"}, "values": {"sites": {"Rh1": {"Vzz_1e21_V_per_m2": -1.95, "asymmetry": 0.11}, "Rh2": {"Vzz_1e21_V_per_m2": -0.58, "asymmetry": 0.63}, "Au": {"Vzz_1e21_V_per_m2": 21.9, "asymmetry": 0.27, "Vzz_axis": "along a", "isotope": "197Au", "quadrupole_coupling_size_MHz": 289, "highest_NQR_line_MHz": 146}, "Zn1": {"Vzz_1e21_V_per_m2": -0.39, "asymmetry": 0.33, "isotope": "67Zn", "quadrupole_coupling_size_MHz": 1.16, "highest_NQR_line_MHz": 0.341}, "Zn2": {"Vzz_1e21_V_per_m2": 3.51, "asymmetry": 0.3, "isotope": "67Zn", "quadrupole_coupling_size_MHz": 10.4, "highest_NQR_line_MHz": 3.06}, "Zn3": {"Vzz_1e21_V_per_m2": 1.59, "asymmetry": 0.3, "isotope": "67Zn", "quadrupole_coupling_size_MHz": 4.68, "highest_NQR_line_MHz": 1.38}}}, "ground_state": {"method": "r²SCAN", "program": "dft", "energy_above_hull_meV_per_atom": 7, "magnetic_order": "none"}, "notes_on_the_results": {"notes": ["By Löwdin's projections in the DFT code, Au's d orbitals hold 9.76 electrons, and dxy + dx²−y² − (dxz + dyz)/2 − dz² is −0.03, with z along the axis of Vzz. These counts move charge from anions to cations, so they compare only between sites with like neighbours, and to about 0.03 electron. A positive imbalance makes Vzz more positive, but uneven p orbitals, which aren't counted, often outweigh it.", "The gradient at Au is less sure than the known error says. Those of linear gold(I) were 11 to 38% too small, and those of square-planar gold(III) up to 1.9 mm/s off, most of all where the measured one is near zero.", "At Rh1, Rh2, Zn1, Zn2 and Zn3, a coarser mesh of k-points may change the gradient by up to a quarter, or by 0.04 × 10²¹ V/m² where it is small."]}, "run_times": {"this_property": ["r²SCAN single point with electric field gradients (8 atoms, 3,458 k-points): 2.2 min on 4 vCPUs (Intel Xeon).", "r²SCAN single point with electric field gradients on a coarser k-mesh as a check (8 atoms, 1,650 k-points): 77 s on 4 vCPUs (Intel Xeon).", "r²SCAN single point (8 atoms, 792 k-points): 34 s on 4 vCPUs (AMD EPYC).", "Together these used 16 vCPU-minutes."]}}